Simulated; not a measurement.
{"formula": "ZnSb2O3Cl2", "space_group": "Pnma", "property": "large polarons", "method": {"name": "r²SCAN+rVV10, by Fröhlich's model and Feynman's solution of it, from the band masses, the Born charges and the vibrations at Γ, with the response to a field in r²SCAN", "program": "dft", "known_error": "In our tests on six simple semiconductors and halides, the electrons' coupling lay within 20% of the value that follows from measurements in five (listed by Devreese, arXiv:cond-mat/0004497) and was half of it in CuCl (whose measured phonon we took from memory), and holes, edges of d or f bands and compounds of Pb, Bi or Po weren't tested."}, "notes": ["Spin–orbit coupling is left out. Where an edge is made of the levels of Sb, other than s levels, it can change that carrier's mass severalfold, and the other values change with the mass.", "Masses are in electron masses, at the polar phonons' energy from each band edge, and α is the Fröhlich coupling. The model leaves out short-range forces, which can trap a carrier whatever its α.", "Here k is in the reciprocal vectors of the cell that is given.", "The remaining notes are on the crystal's structure and ground state.", "The gap in r²SCAN+rVV10 is typically 20 to 30% too narrow, by our tests."], "caution": "Some of these results are doubtful; see the notes after them.", "values": {"electron_frohlich_coupling": null, "electron_polaron_binding_meV": null, "electron_polaron_mass_m_e": null, "hole_frohlich_coupling": null, "hole_polaron_binding_meV": null, "hole_polaron_mass_m_e": null, "mean_longitudinal_polar_phonon_meV": null}, "structure": {"cell": {"a": 16.98, "b": 5.546, "c": 6.44}, "sites": [["Zn", "4c", 0.0902, 0.25, 0.0206], ["Sb", "4c", 0.2428, 0.25, 0.7542], ["Sb", "4c", 0.3854, 0.25, 0.1807], ["O", "4c", 0.2836, 0.25, 0.0373], ["O", "8d", 0.1591, 0.0167, 0.8542], ["Cl", "4c", 0.1222, 0.25, 0.3584], ["Cl", "4c", 0.4713, 0.25, 0.6328]], "relaxed_in": "r²SCAN+rVV10", "starting_structure": "a measured one from the Crystallography Open Database"}, "ground_state": {"method": "r²SCAN+rVV10", "program": "dft", "energy_above_hull_meV_per_atom": 0, "magnetic_order": "none"}, "notes_on_the_results": {"notes": ["A polar vibration is so soft that the coupling depends on small errors in the forces. The lowest polar one lies at 21 cm⁻¹, and its kinetic energy is 76% Cl and 19% Zn. Adding (2.5 meV)² to the square of each vibration's energy changes the coupling by more than our limit of 8%.", "ε∞ is 3.98 and ε₀ is too large to be sure of, and 1/ε∞ − 1/ε₀, as a mean over directions, is 0.212. The longitudinal polar modes that screen most lie between 5 and 84 meV. One mean stands for them only roughly. Of all this, only ε∞ counts as a value.", "Electrons, at a point near k = (0, 0, 0.4): the conductivity mass is 1.0, and α uses ⟨√m⟩² = 1.1. Summed over the polar modes, α is 6.26, and with a mean phonon of 22 meV the length √(ħ/2mω) is 12.7 Å. The polaron is bound by 156 meV, and its mass is 11. The polaron's binding and mass are unsure, since so strongly coupled a carrier may well trap itself and hop, which a large polaron's model doesn't describe. None of these numbers for the electrons counts as a value, since they rest on that soft vibration.", "Holes, at a point near k = (0, 0, 0.2): the conductivity mass is 3.2, and α uses ⟨√m⟩² = 3.9. Summed over the polar modes, α is 11.87, and with a mean phonon of 22 meV the length √(ħ/2mω) is 6.6 Å. The polaron is bound by 398 meV, and its mass is 2500. With the band's anisotropy, the coupling is taken to add to the polaron's mass as α = 14.91 would in a round band. By direction and band, the masses run from about 1.5 to 7.4 or more, so one mass stands for them only roughly. The polaron's binding and mass are unsure, since so strongly coupled a carrier may well trap itself and hop, which a large polaron's model doesn't describe. None of these numbers for the holes counts as a value, since they rest on that soft vibration.", "The lowest vibration at Γ, at 5 cm⁻¹, is too near zero to tell whether the crystal would distort."]}, "run_times": {"this_property": ["r²SCAN+rVV10 finite-difference Γ-point phonons with their ground state (32 atoms, 18 k-points): 2.8 min on 16 vCPUs (AMD EPYC).", "r²SCAN DFPT permittivity and Born charges with their ground state (32 atoms, 18 k-points, further k-points of its own for the field's response): 31 s on 16 vCPUs (AMD EPYC).", "r²SCAN+rVV10 single point with band energies, 2 runs (32 atoms, 18 k-points, bands at 105 k-points): 26 to 36 s each on 16 vCPUs (AMD EPYC).", "Together these used 70 vCPU-minutes."]}}